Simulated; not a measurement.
{"formula": "YScO2Se", "space_group": "P2_1/m", "property": "elastic stiffness", "method": {"name": "r²SCAN, from the stresses under strains of about 1% with the atoms relaxed, at 0 K", "program": "dft", "known_error": "In our tests of r²SCAN on semiconductors and insulators without moments, the bulk modulus was typically 6% from the measured one (167 crystals), and the shear modulus 4%, mostly too high (57)."}, "notes": ["The constants are the independent ones, in Voigt's notation, with x along a and y in the plane of a and b.", "The first three moduli are a polycrystal's, as Hill's means of Reuss's and Voigt's bounds, and they give the sound speeds and the Debye temperature. The hydrostatic bulk modulus is a single crystal's, in the limit of zero pressure. The minimum conductivity is Cahill's estimate of what vibrations alone would carry in the same solid fully disordered, at high temperature, and isn't the crystal's.", "An elastically stable crystal can still have unstable vibrations.", "The remaining notes are on the crystal's structure and ground state.", "The gap in r²SCAN is typically 20 to 30% too narrow, by our tests."], "caution": "Some of these results are doubtful; see the notes after them.", "structure": {"cell": {"a": 6.378, "b": 3.935, "c": 7.322, "beta": 110.66}, "sites": [["Y", "2e", 0.1879, 0.25, 0.4343], ["Sc", "2e", 0.1562, 0.25, 0.9269], ["O", "2e", 0.9691, 0.25, 0.1038], ["O", "2e", 0.9861, 0.25, 0.6333], ["Se", "2e", 0.5328, 0.25, 0.2551]], "relaxed_in": "r²SCAN", "starting_structure": "a calculated one from the Alexandria database"}, "values": {"bulk_modulus_GPa": 89.2, "shear_modulus_GPa": 42.1, "young_modulus_GPa": 109, "poisson_ratio": 0.3, "elastically_stable": true, "elastic_constants_GPa": {"C11": 128, "C12": 40.0, "C13": 65.6, "C22": 188, "C23": 68.3, "C33": 206, "C44": 72.8, "C55": 40.2, "C66": 18.5, "C15": 24.4, "C25": 16.3, "C35": 0.8, "C46": -11.8}, "density_g_per_cm3": 4.73, "hydrostatic_bulk_modulus_GPa": 81.7, "bulk_modulus_bounds_GPa": [81.7, 96.6], "shear_modulus_bounds_GPa": [34.6, 49.5], "universal_anisotropy_index": 2.3, "bulk_over_shear_modulus": 2.12, "young_moduli_along_x_y_z_GPa": [91.9, 158, 154], "linear_compressibilities_along_x_y_z_per_TPa": [7.04, 3.83, 1.36], "longitudinal_sound_speed_km_per_s": 5.54, "transverse_sound_speed_km_per_s": 2.98, "mean_sound_speed_km_per_s": 3.33, "debye_temperature_K": 384, "minimum_lattice_thermal_conductivity_W_per_m_K": 0.96}, "ground_state": {"method": "r²SCAN", "program": "dft", "energy_above_hull_meV_per_atom": 5, "magnetic_order": "none"}, "notes_on_the_results": {"notes": ["The crystal is so anisotropic that its polycrystal's shear modulus, and what follows from that, is only a rough guide."]}, "run_times": {"this_property": ["r²SCAN relaxation in a fixed cell for the elastic constants, 9 runs (10 atoms, 120 k-points): from 9 s (3 steps) to 21 s (5 steps) on 16 vCPUs (AMD EPYC), summing to 2.2 min."]}}